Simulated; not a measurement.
{"formula": "Rb2S5", "space_group": "P2_12_12_1", "property": "electronic permittivity and Born charges", "method": {"name": "HSE06 perturbation theory, with the ions held, on the structure from r²SCAN+rVV10", "program": "dft", "known_error": "In our tests of HSE06 on 19 crystals without moments, the electronic permittivity was typically 2% from the measured one, and at worst 35% too low."}, "notes": ["The indices and the reflectance, at normal incidence, hold well below the gap and above the vibrations, and the polarisability is by Clausius and Mossotti's relation. A single permittivity is a mean over directions, and the single index and the reflectance follow from the mean electronic permittivity. The principal indices are listed lowest first, and the birefringence is their spread.", "Tensors have x along a and y in the plane of a and b, and a Born tensor is that of the atom at its site's listed position, with a row for each direction of the field. An element's sites are numbered in the structure's order.", "The structure's stability wasn't tested in HSE06.", "The remaining notes are on the crystal's structure and ground state.", "The gap in r²SCAN+rVV10 is typically 20 to 30% too narrow, by our tests."], "caution": "The crystal's structure or ground state is in some doubt; see the notes after the results.", "structure": {"cell": {"a": 6.551, "b": 6.833, "c": 17.374}, "sites": [["Rb", "4a", 0.0783, 0.2532, 0.1607], ["Rb", "4a", 0.1108, 0.4192, 0.5152], ["S", "4a", 0.05, 0.7567, 0.1574], ["S", "4a", 0.0585, 0.6121, 0.8042], ["S", "4a", 0.0711, 0.3705, 0.8771], ["S", "4a", 0.088, 0.9212, 0.5233], ["S", "4a", 0.25, 0.8285, 0.8486]], "relaxed_in": "r²SCAN+rVV10", "starting_structure": "a measured one from the Crystallography Open Database"}, "values": {"electronic_permittivity": 3.71, "refractive_index": 1.93, "principal_refractive_indices": [1.878, 1.9, 2.001], "birefringence": 0.123, "reflectance_below_the_gap": 0.1, "electronic_polarisability_Å3_per_formula_unit": 22.0, "electronic_permittivity_tensor": [[4.01, 0, 0], [0, 3.53, 0], [0, 0, 3.61]], "born_charges_e": [{"site": "Rb1", "mean": 1.28, "tensor": [[1.18, -0.1, -0.05], [-0.13, 1.3, 0.16], [0.1, 0.02, 1.37]]}, {"site": "Rb2", "mean": 1.21, "tensor": [[1.27, -0.05, -0.04], [0.02, 1.21, -0.15], [-0.02, -0.04, 1.17]]}, {"site": "S1", "mean": -1.05, "tensor": [[-1.35, -0.19, 0.07], [0.47, -0.82, -0.04], [-0.01, -0.02, -0.97]]}, {"site": "S2", "mean": -0.06, "tensor": [[-0.32, 0.25, 0.15], [0.34, 0.39, -0.14], [0.12, -0.08, -0.26]]}, {"site": "S3", "mean": -0.07, "tensor": [[-0.1, -0.44, -0.46], [0.11, -0.63, -0.2], [-0.55, -0.02, 0.51]]}, {"site": "S4", "mean": -1.14, "tensor": [[-1.17, -0.19, 0.35], [0.23, -0.81, -0.39], [0.31, 0.16, -1.45]]}, {"site": "S5", "mean": -0.17, "tensor": [[0.5, -0.23, -0.1], [0.13, -0.64, -0.16], [0.09, 0.25, -0.36]]}]}, "ground_state": {"method": "r²SCAN+rVV10", "program": "dft", "energy_above_hull_meV_per_atom": 0, "magnetic_order": "none"}, "notes_on_the_results": {"notes": ["The remaining notes are on the crystal's structure and ground state.", "Learned potentials relaxed some other structures of this formula and put them higher, and DFT didn't calculate them, so one may still be lower."]}, "run_times": {"this_property": ["HSE06 single point (28 atoms, 9 k-points): 34 s on 16 vCPUs (AMD EPYC).", "HSE06 DFPT permittivity and Born charges with their ground state (28 atoms, 9 k-points, further k-points of its own for the field's response): 1.8 min on 32 vCPUs (Intel Xeon).", "Together these used 68 vCPU-minutes."]}}